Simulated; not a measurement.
{"formula": "TiNi6Ga", "space_group": "P4/mmm", "property": "plasma frequency and Fermi velocity", "method": {"name": "r²SCAN", "program": "The DFT code and BoltzTraP2 26.3.1", "known_error": "In our tests on 28 metals, its plasma frequencies missed the measured ones by 13% in the median and were mostly too high, most of all in the magnets Fe and FeSn, at 1.7 and 2.6 times the measured."}, "notes": ["BoltzTraP2 interpolated the bands from 500 irreducible k-points. The sums over the Fermi surface are at 300 K, without spin–orbit coupling. The plasma frequency is Drude's, unscreened. All electrons are taken to have one mean free path λ, which isn't calculated. Correlations that make electrons heavier are left out.", "These are the figures of the magnetic order that is given, and can change much with that order."], "caution": "The crystal's structure or ground state is in some doubt; see the notes after the results.", "structure": {"cell": {"a": 3.568, "c": 7.042}, "sites": [["Ti", "1a", 0, 0, 0], ["Ni", "1c", 0.5, 0.5, 0], ["Ni", "1d", 0.5, 0.5, 0.5], ["Ni", "4i", 0, 0.5, 0.2521], ["Ga", "1b", 0, 0, 0.5]], "relaxed_in": "r²SCAN", "starting_structure": "a calculated one from the Materials Project"}, "values": {"plasma_frequency_eV": 3.04, "rms_fermi_velocity_1e5_m_per_s": 2.62, "resistivity_times_mean_free_path_1e-16_ohm_m2": 17.4, "lowest_plasma_frequency_eV": 2.91, "highest_plasma_frequency_eV": 3.11, "resistivity_times_mean_free_path_along_best_axis_1e-16_ohm_m2": 16.9, "resistivity_times_mean_free_path_along_worst_axis_1e-16_ohm_m2": 18.5, "spin_polarisation_of_current_percent": 0}, "ground_state": {"method": "r²SCAN", "program": "dft", "energy_above_hull_meV_per_atom": 0, "magnetic_order": "ferromagnetic", "kind_of_order_is_decided_in_this_method": false}, "notes_on_the_results": {"notes": ["The plasma frequency is 3.11 eV in the ab plane and 2.91 along c, with a root mean square of 3.04.", "The resistivity times λ is 16.9 × 10⁻¹⁶ Ω m² in the ab plane and 18.5 along c, with a harmonic mean of 17.4.", "The mean plasma frequency is 2.16 eV for the majority spin and 2.15 eV for the minority spin, which add in squares. In these sums the two spins have 0.08 and 0.50 states per eV and atom, with root-mean-square velocities of 4.96 and 2.00 × 10⁵ m/s. With one relaxation time, the current's spin polarisation is 0%.", "The remaining notes are on the crystal's structure and ground state.", "The magnetic order is undecided, since the lowest states are too close to rank with confidence. DFT often gives a metal weak moments that the real one lacks, so this one's may not be real."]}, "run_times": {"this_property": ["r²SCAN single point with band energies, 5 runs (8 atoms, 968 k-points, spin-polarised): from 11 s (bands at 90 k-points) to 21 s (bands at 320 k-points) on 16 vCPUs (AMD EPYC), summing to 83 s.", "BoltzTraP2, band interpolation and Boltzmann transport, 3 runs (8 atoms, 16 bands): from 7 s (216 irreducible k-points) to 9 s (500 irreducible k-points) on 4 vCPUs (AMD EPYC), summing to 24 s.", "Together these used 24 vCPU-minutes."]}}